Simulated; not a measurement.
{"formula": "Ti6Co2Pd", "space_group": "Immm", "property": "relaxed structure and formation energy", "method": {"name": "r²SCAN", "program": "dft", "known_error": "On alloys and other crystals with few anions or none in our tests, it missed measured formation enthalpies by 0.05 eV per atom and volumes by 1.5% on average. Its competing phases and elements may have used any of our builds. Put on one zero, their energies agreed within 0.13 meV per atom in nine of ten, but about one magnetic run in fifty ended in another state."}, "notes": ["A learned potential took the relaxation's first steps, and DFT finished it. No distortion of lower symmetry was looked for, except any that an order of spins or orbitals brings, so the crystal may be unstable against one.", "The hull is built from a list of measured and predicted phases of these elements, in the same method. Most of those were relaxed by a learned potential and then loosely by DFT, which in a few left the potential's cell as it was.", "In our tests the cohesive energies of 22 transition metals missed by 0.4 eV per atom on average, and a compound carries its elements' errors in proportion.", "The states at the Fermi level are averaged over about 0.1 eV.", "A label such as Ti1 counts that element's sites, in the structure's order.", "The formation energy is relative to ω-Ti (lower in r²SCAN than its usual form), ferromagnetic fcc Co (lower in r²SCAN than its usual form) and fcc Pd (ferromagnetic in r²SCAN, unlike the real metal; the moments lower that metal by about 10 meV per Pd atom).", "Our list of phases has no other structure of this formula, so none was compared.", "r²SCAN puts the magnetic metals Cr, Fe and Co too low in energy beside many of their compounds, so one that has been made can seem unstable, most of all where that element is among its competing phases. In our tests, the formation energies of CoSb, Co₂P, Zr₂Co, HfCo₂, FeGe, FeSi and Cr₃Si lay about 0.1 to 0.2 eV per atom above measured ones, but those of Pt's alloys with Cr or Fe (CrPt₃, FePt, FePt₃ and Fe₃Pt) lay about as far below."], "structure": {"cell": {"a": 7.728, "b": 7.997, "c": 8.991}, "sites": [["Ti", "8l", 0, 0.2951, 0.2303], ["Ti", "8m", 0.2027, 0, 0.1715], ["Ti", "8n", 0.3024, 0.3098, 0], ["Co", "4g", 0, 0.1593, 0], ["Co", "4i", 0, 0, 0.3642], ["Pd", "2b", 0, 0.5, 0.5], ["Pd", "2d", 0.5, 0, 0.5]], "relaxed_in": "r²SCAN", "before_relaxation": {"source": "a calculated one from the Alexandria database", "space_group": "Immm", "cell": {"a": 7.761, "b": 8.01, "c": 9.022}, "sites": [["Ti", "8l", 0, 0.2964, 0.2334], ["Ti", "8m", 0.2041, 0, 0.1724], ["Ti", "8n", 0.3004, 0.3084, 0], ["Co", "4g", 0, 0.1583, 0], ["Co", "4i", 0, 0, 0.3652], ["Pd", "2b", 0, 0.5, 0.5], ["Pd", "2d", 0.5, 0, 0.5]]}}, "values": {"formation_energy_eV_per_atom": -0.228, "energy_above_hull_meV_per_atom": 106, "cohesive_energy_eV_per_atom": 4.86, "band_gap_eV": 0.0, "states_at_fermi_level_per_eV_per_atom": 0.91, "unenhanced_sommerfeld_coefficient_mJ_per_K2_per_mol_of_atoms": 2.15, "density_g_per_cm3": 6.11, "volume_Å3_per_atom": 15.44, "magnetic_order": "none", "dimensions_of_bonding": 3, "is_polar": false, "nearest_neighbours_Å": {"Ti–Co": 2.34, "Ti–Pd": 2.64}, "neighbours": {"Ti1": "2 Co at 2.34 and 2.65 Å, 2 Pd at 2.64 and 2.93 Å and 9 Ti at 2.88 to 3.28 Å", "Ti2": "3 Co (1 at 2.34 and 2 at 2.54 Å), 1 Pd at 2.77 Å and 10 Ti at 2.88 to 3.32 Å", "Ti3": "3 Co (2 at 2.48 and 1 at 2.63 Å), 2 Pd at 2.79 and 2.91 Å and 10 Ti at 2.99 to 3.32 Å", "Co1": "8 Ti (2 at 2.34, 4 at 2.54 and 2 at 2.63 Å), 1 Co at 2.55 Å and 1 Pd at 2.73 Å", "Co2": "8 Ti (2 at 2.34, 4 at 2.48 and 2 at 2.65 Å) and 1 Co at 2.44 Å", "Pd1": "12 Ti (4 at 2.77, 4 at 2.91 and 4 at 2.93 Å) [icosahedron]", "Pd2": "8 Ti (4 at 2.64 and 4 at 2.79 Å) and 2 Co at 2.73 Å"}, "lowest_mixture_of_other_formulas": [{"formula": "TiCo", "space_group": "Pm-3m", "share_of_atoms": 0.444, "formation_energy_eV_per_atom": -0.408, "structure_is_from": "the Materials Project"}, {"formula": "Ti3Pd", "space_group": "Pm-3n", "share_of_atoms": 0.444, "formation_energy_eV_per_atom": -0.342, "structure_is_from": "the Materials Project"}, {"formula": "Ti", "share_of_atoms": 0.111}], "energy_above_that_mixture_meV_per_atom": 106}, "notes_on_the_results": {"notes": ["No lower state came from starting with parallel or opposed spins. The first, coarse run had moments, which died in the relaxation."]}, "run_times": {"relaxation_and_ground_state": ["The learned potential PET-OMat, first guess at the structure, which DFT may not use (18 atoms): 9 s on 4 vCPUs (AMD EPYC).", "r²SCAN single point, 3 runs (18 atoms): from 38 s (192 k-points, light settings) to 83 s (32 k-points, spin-polarised) on 4 vCPUs (Intel Xeon), summing to 2.6 min.", "r²SCAN single point, 15 runs: from 20 s (18 atoms, 192 k-points, spin-polarised, light settings) to 3.7 min (36 atoms, 96 k-points, spin-polarised, light settings) on 16 vCPUs (Intel Xeon), summing to 17 min.", "r²SCAN relaxation, 2 runs (18 atoms, 192 k-points, spin-polarised, 9 steps): 94 s to 1.7 min each on 16 vCPUs (Intel Xeon).", "r²SCAN single point with band energies (18 atoms, 192 k-points, bands at 153 k-points): 58 s on 16 vCPUs (Intel Xeon).", "Together these used 6.0 vCPU-hours."]}}